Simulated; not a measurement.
{"material": "amorphous Ta₀.₈Sc₀.₂O₂.₃ on 4H-SiC", "family": "amorphous insulators on GaN and silicon carbide", "design": {"channel": "4H-SiC", "host": "Ta", "guest": "Sc", "share": 0.2, "nitrogen": 0}, "what": "one cell of amorphous Ta₀.₈Sc₀.₂O₂.₃", "formula": "Sc6Ta24O69", "method": "Quenched from the melt with the learned potential PET-MAD, which also gave the vibrations, and relaxed with its cell in r²SCAN (our DFT code). The gap with vibrations is from one snapshot, so its difference from the gap at rest is noisy. A gap is at Γ. It passes over one filled level for every 20 anions, and up to as many empty ones that are spread over fewer than ten atoms. The optical permittivity is from r²SCAN in VASP.", "check_against_measurements": {"summary": "Barriers for holes were compared with 18 photoemission values from three groups, mostly of simple oxides on GaN. A change of insulator within one group's values was 0.63 eV off, against 1.03 eV for predicting no change, but among the metal oxides alone it was hardly better than predicting no change. Barriers for electrons failed the same check (1.6 eV off, no better than no change), and oxynitrides, the interface's own dipole and the other properties are unchecked.", "properties": {"barrier for holes": {"bar": "missed, with an error in a change of 0.63 eV, where 0.5 was allowed and predicting no change gives 1.03", "least_change_taken_as_resolved": "0.65 eV"}}, "failed": {"barrier for electrons": "an error in a change of 1.63 eV, against a bar of 0.50 and 1.60 for predicting no change"}}, "known_limit": "Against 12 measured cases on GaN and SiC, ten of this method's conduction edges were within about 0.8 eV, as often high as low. MgO's was about 3 eV too low, and that of an oxide of Al and Ti 1.5 eV too high. So a change in the barrier for electrons between insulators was no better than predicting none.", "caveats": ["By our own rule, a cell is partly crystallised if its cations' strongest Bragg peak is over half a perfect crystal's. Glassy ones have 0.15 to 0.4 of it, and some lie between.", "The hybrid's gaps of these glasses can miss those of real films by about 2 eV either way. Silica's is 9.9 eV against a measured 8.9 (Afanas'ev and Stesmans, 2000), and MgO's barriers on GaN are 2.3 eV for holes and 0.1 for electrons, against a measured 1.2 and 2.8 (Supardan and colleagues, 2019)."], "quench_ps": 13.8, "partly_crystallised": false, "density_g_cm3": 6.545, "optical_permittivity_zz": 3.752, "gap_ev": {"r2scan": 3.907, "hse06": 4.968, "dielectric_dependent_pbe0": 5.889, "dielectric_dependent_pbe0_with_vibrations": 5.748}, "cations": {"Sc": {"anions_around": 5.667, "median_bond_angstrom": 2.093}, "Ta": {"anions_around": 5.667, "median_bond_angstrom": 1.965}}, "largest_force_left_ev_angstrom": 0.018, "structure_from_learned_potential": {"lattice_angstrom": [[11.386, 0.0, 0.0], [0.0, 11.386, 0.0], [0.0, 0.0, 11.386]], "sites_fractional": [["O", 0.2438, 0.6319, 0.6626], ["Ta", 0.012, 0.5538, 0.9273], ["O", 0.515, 0.4782, 0.2641], ["O", 0.7654, 0.8938, 0.6951], ["Ta", 0.6338, 0.7999, 0.7218], ["O", 0.3094, 0.0369, 0.7766], ["O", 0.5673, 0.6502, 0.6442], ["Ta", 0.9243, 0.418, 0.4491], ["O", 0.3443, 0.861, 0.2715], ["O", 0.681, 0.3441, 0.1246], ["Ta", 0.0861, 0.4284, 0.2432], ["O", 0.9312, 0.4858, 0.2958], ["O", 0.1761, 0.5391, 0.347], ["O", 0.4649, 0.1382, 0.6515], ["O", 0.3236, 0.9606, 0.5437], ["Ta", 0.37, 0.7996, 0.1202], ["Ta", 0.4622, 0.2084, 0.3231], ["Ta", 0.274, 0.5391, 0.0537], ["O", 0.5893, 0.2193, 0.4453], ["Ta", 0.0214, 0.8687, 0.8044], ["O", 0.8625, 0.5476, 0.0021], ["O", 0.5464, 0.4287, 0.6152], ["O", 0.4476, 0.2693, 0.1684], ["Sc", 0.0152, 0.1095, 0.2007], ["O", 0.1896, 0.8377, 0.8328], ["O", 0.4033, 0.0479, 0.9844], ["O", 0.4151, 0.5748, 0.7922], ["O", 0.9815, 0.9861, 0.675], ["O", 0.5997, 0.5657, 0.0615], ["O", 0.8052, 0.3065, 0.4217], ["O", 0.4024, 0.4514, 0.0086], ["O", 0.5574, 0.8906, 0.5955], ["Sc", 0.1834, 0.6456, 0.4865], ["O", 0.1789, 0.8098, 0.436], ["O", 0.1945, 0.1479, 0.0017], ["O", 0.0042, 0.7145, 0.8986], ["O", 0.9369, 0.1433, 0.0253], ["O", 0.7313, 0.1103, 0.6198], ["O", 0.342, 0.6973, 0.9782], ["O", 0.1356, 0.0289, 0.3092], ["Ta", 0.7389, 0.1589, 0.3563], ["Ta", 0.9014, 0.6861, 0.5814], ["Sc", 0.2892, 0.2061, 0.6702], ["O", 0.0883, 0.53, 0.0888], ["O", 0.6463, 0.7509, 0.8817], ["O", 0.966, 0.3225, 0.6117], ["Ta", 0.5339, 0.409, 0.1225], ["O", 0.3177, 0.379, 0.6593], ["Ta", 0.0535, 0.1981, 0.9223], ["Ta", 0.2992, 0.6958, 0.8075], ["O", 0.5659, 0.9559, 0.8134], ["O", 0.7475, 0.0039, 0.4139], ["O", 0.4065, 0.8133, 0.7516], ["O", 0.6192, 0.1459, 0.2465], ["O", 0.7952, 0.3131, 0.9207], ["O", 0.2481, 0.8921, 0.0558], ["O", 0.9348, 0.5068, 0.7793], ["Ta", 0.2473, 0.0041, 0.9298], ["Sc", 0.6111, 0.2364, 0.6153], ["O", 0.1721, 0.1588, 0.5523], ["O", 0.6901, 0.5255, 0.8326], ["O", 0.1443, 0.2057, 0.7667], ["Sc", 0.7553, 0.2019, 0.0594], ["O", 0.7143, 0.9995, 0.0645], ["O", 0.7711, 0.682, 0.6932], ["O", 0.8854, 0.9026, 0.8979], ["O", 0.3377, 0.6387, 0.181], ["Ta", 0.8723, 0.3473, 0.7877], ["O", 0.5112, 0.8644, 0.0752], ["O", 0.8488, 0.1591, 0.2341], ["O", 0.9342, 0.1867, 0.786], ["O", 0.063, 0.3471, 0.4015], ["O", 0.2557, 0.425, 0.1794], ["O", 0.6113, 0.1599, 0.9587], ["Ta", 0.6825, 0.5251, 0.6682], ["O", 0.8021, 0.5312, 0.5426], ["Ta", 0.8423, 0.8971, 0.0558], ["O", 0.0795, 0.0138, 0.882], ["Ta", 0.0284, 0.1658, 0.6271], ["O", 0.3609, 0.5759, 0.4845], ["O", 0.7813, 0.7483, 0.0784], ["O", 0.1911, 0.5649, 0.8973], ["O", 0.0654, 0.28, 0.1799], ["O", 0.0286, 0.3618, 0.9161], ["Ta", 0.2532, 0.9476, 0.3819], ["Ta", 0.4292, 0.9689, 0.6645], ["Ta", 0.8258, 0.9877, 0.5644], ["Ta", 0.561, 0.0082, 0.9696], ["O", 0.7382, 0.3534, 0.6854], ["Sc", 0.3496, 0.4875, 0.3287], ["O", 0.9586, 0.9385, 0.1554], ["O", 0.3754, 0.3255, 0.3952], ["O", 0.0151, 0.7559, 0.6757], ["O", 0.9355, 0.1037, 0.4994], ["O", 0.8643, 0.8169, 0.4967], ["Ta", 0.7155, 0.6248, 0.9738], ["O", 0.0109, 0.5808, 0.509], ["Ta", 0.398, 0.5152, 0.6365], ["O", 0.3755, 0.0762, 0.349]]}, "structure_after_r2scan": {"lattice_angstrom": [[11.924, -0.275, -0.201], [-0.275, 11.004, -0.026], [-0.201, -0.026, 11.062]], "sites_fractional": [["O", 0.2017, 0.6477, 0.6666], ["Ta", 0.0135, 0.5541, 0.9339], ["O", 0.5116, 0.4895, 0.2703], ["O", 0.7624, 0.9165, 0.669], ["Ta", 0.6451, 0.8087, 0.7111], ["O", 0.3127, 0.052, 0.7804], ["O", 0.5745, 0.6436, 0.6487], ["Ta", 0.9239, 0.4051, 0.4421], ["O", 0.3424, 0.8431, 0.2912], ["O", 0.6733, 0.3479, 0.1392], ["Ta", 0.0878, 0.4072, 0.2351], ["O", 0.9501, 0.4781, 0.2858], ["O", 0.1756, 0.4988, 0.3585], ["O", 0.4734, 0.1417, 0.6554], ["O", 0.3203, 0.9668, 0.5484], ["Ta", 0.3656, 0.8004, 0.1299], ["Ta", 0.4573, 0.2066, 0.3141], ["Ta", 0.2741, 0.5276, 0.0496], ["O", 0.5836, 0.2369, 0.4329], ["Ta", 0.0241, 0.8748, 0.8145], ["O", 0.8706, 0.5584, 0.0061], ["O", 0.5587, 0.4211, 0.6186], ["O", 0.4483, 0.2744, 0.1587], ["Sc", 0.0006, 0.1193, 0.2823], ["O", 0.1887, 0.8542, 0.8396], ["O", 0.4102, 0.0498, 0.9868], ["O", 0.3973, 0.5921, 0.7816], ["O", 0.9934, 0.99, 0.6746], ["O", 0.6159, 0.5761, 0.0619], ["O", 0.7949, 0.3151, 0.409], ["O", 0.4064, 0.46, 0.0107], ["O", 0.5425, 0.883, 0.5962], ["Sc", 0.1794, 0.6326, 0.4882], ["O", 0.1696, 0.7999, 0.4358], ["O", 0.2076, 0.1677, 0.0025], ["O", 0.0266, 0.7198, 0.9133], ["O", 0.9113, 0.1153, 0.0139], ["O", 0.7366, 0.1208, 0.5478], ["O", 0.3247, 0.6989, 0.9843], ["O", 0.1412, 0.0317, 0.3208], ["Ta", 0.7184, 0.152, 0.3547], ["Ta", 0.9065, 0.6798, 0.5719], ["Sc", 0.2896, 0.2067, 0.6768], ["O", 0.0907, 0.5236, 0.0944], ["O", 0.6675, 0.7603, 0.874], ["O", 0.9676, 0.3167, 0.599], ["Ta", 0.5388, 0.4227, 0.1257], ["O", 0.3381, 0.3798, 0.6643], ["Ta", 0.048, 0.194, 0.9607], ["Ta", 0.2753, 0.7009, 0.8059], ["O", 0.5658, 0.9532, 0.8139], ["O", 0.7549, 0.9809, 0.3762], ["O", 0.3807, 0.8244, 0.7575], ["O", 0.5979, 0.1219, 0.2462], ["O", 0.7997, 0.3164, 0.9233], ["O", 0.2568, 0.9058, 0.0713], ["O", 0.938, 0.5097, 0.7773], ["Ta", 0.2534, 0.0197, 0.9379], ["Sc", 0.6146, 0.2337, 0.6072], ["O", 0.1717, 0.1614, 0.5537], ["O", 0.7068, 0.5326, 0.8324], ["O", 0.143, 0.2118, 0.7709], ["Sc", 0.7497, 0.21, 0.062], ["O", 0.7107, 0.0029, 0.0643], ["O", 0.7711, 0.6915, 0.669], ["O", 0.8936, 0.8955, 0.8999], ["O", 0.3289, 0.628, 0.1885], ["Ta", 0.8796, 0.3396, 0.7901], ["O", 0.5043, 0.8646, 0.0873], ["O", 0.8278, 0.1685, 0.2355], ["O", 0.9394, 0.1833, 0.7902], ["O", 0.0342, 0.297, 0.3691], ["O", 0.2482, 0.4043, 0.1735], ["O", 0.607, 0.1675, 0.9602], ["Ta", 0.6958, 0.5212, 0.6671], ["O", 0.8111, 0.5213, 0.5376], ["Ta", 0.8534, 0.9364, 0.063], ["O", 0.0815, 0.0204, 0.9068], ["Ta", 0.0401, 0.1625, 0.6373], ["O", 0.3564, 0.5789, 0.4937], ["O", 0.795, 0.7727, 0.0814], ["O", 0.1866, 0.5515, 0.895], ["O", 0.0541, 0.2529, 0.1404], ["O", 0.0213, 0.3597, 0.92], ["Ta", 0.2514, 0.9412, 0.3877], ["Ta", 0.429, 0.969, 0.6725], ["Ta", 0.8348, 0.9809, 0.5247], ["Ta", 0.5597, 0.0085, 0.9767], ["O", 0.7459, 0.3468, 0.6842], ["Sc", 0.3472, 0.4814, 0.328], ["O", 0.9487, 0.9587, 0.1931], ["O", 0.3757, 0.3207, 0.3958], ["O", 0.002, 0.7552, 0.6846], ["O", 0.9515, 0.0911, 0.4739], ["O", 0.8781, 0.814, 0.479], ["Ta", 0.7334, 0.6414, 0.9817], ["O", 0.01, 0.5733, 0.5026], ["Ta", 0.4242, 0.5172, 0.6357], ["O", 0.37, 0.07, 0.3365]]}, "run_times": ["r²SCAN and HSE06 on the channel's crystal in our DFT code (8 atoms): 8 s on 16 vCPUs (Intel Xeon).", "melt, quench and vibrations of the glass with PET-MAD, 6 runs (99 atoms): 1,970 to 3,091 s each on 4 vCPUs (AMD EPYC).", "r²SCAN relaxation of the glass in our DFT code, 6 runs (99 atoms): 125 to 1,124 s each on 16 vCPUs (AMD EPYC, Intel Xeon).", "levels of the glass in our DFT code, once with HSE06 and twice with dielectric-dependent PBE0, 6 runs (99 atoms): 198 to 1,037 s each on 16 vCPUs (AMD EPYC, Intel Xeon).", "melt and quench of the insulator on the channel with PET-MAD, 10 runs (279 atoms): 1,355 to 2,240 s each on 16 vCPUs (AMD EPYC).", "r²SCAN relaxation of the stack in our DFT code, 10 runs (375 atoms): 198 to 651 s each on 16 vCPUs (AMD EPYC, Intel Xeon)."]}